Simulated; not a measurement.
{"formula": "SrLaMnNbO6", "space_group": "Pc", "property": "Bader charges", "method": {"name": "r²SCAN+U (U = 1.7 eV on Mn), with Bader's analysis of the density", "program": "our DFT code", "known_error": "In our tests on over 100 crystals, our DFT code's and VASP's mean charges of an element differed by 0.01 e in the median, and by about 0.3 e at most, in perchlorates, where our DFT code's match a calculation with all the electrons."}, "notes": ["A Bader charge is not an oxidation state: in a salt it's usually smaller, and in an alloy it also counts how the atoms share the space.", "Our own script averages the atoms' charges, and gives any maximum of the density on a bond between two like atoms of a non-metal or metalloid to those atoms.", "The remaining notes are on the crystal's structure and ground state.", "In our tests on oxides of divalent Mn or Ni, the gap in r²SCAN with a U was mostly too narrow, by up to 1.8 eV.", "r²SCAN+U can choose the wrong magnetic order, or give one to a crystal that really has none."], "values": {"mean_charges_e": {"Sr": 1.62, "La": 2.16, "Mn": 1.55, "Nb": 2.81, "O": -1.36}, "mean_basin_volumes_Å3": {"Sr": 16.0, "La": 18.1, "Mn": 9.6, "Nb": 8.8, "O": 13.4}}, "structure": {"cell": {"a": 5.677, "b": 5.791, "c": 9.856, "beta": 125.14}, "sites": [["Sr", "2a", 0, 0.213, 0], ["La", "2a", 0.4795, 0.298, 0.4974], ["Mn", "2a", 0.2411, 0.2454, 0.7497], ["Nb", "2a", 0.7423, 0.2465, 0.2502], ["O", "2a", 0.0763, 0.0562, 0.2983], ["O", "2a", 0.4302, 0.4509, 0.2134], ["O", "2a", 0.5091, 0.0391, 0.7026], ["O", "2a", 0.5792, 0.2791, 0.0122], ["O", "2a", 0.8869, 0.2251, 0.4903], ["O", "2a", 0.994, 0.4798, 0.7977]], "relaxed_in": "r²SCAN+U (U = 1.7 eV on Mn)", "starting_structure": "a calculated one from the Materials Project"}, "ground_state": {"method": "r²SCAN+U", "program": "our DFT code", "energy_above_hull_meV_per_atom": 0, "magnetic_order": "antiferromagnetic"}, "run_times": {"this_property": ["Our DFT code, r²SCAN+U single point with Bader charges (40 atoms, 96 k-points, spin-polarised): 4.2 min on 16 vCPUs (AMD EPYC)."]}}